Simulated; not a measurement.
{"formula": "Li2PdP2O7", "space_group": "Imma", "property": "refractive index and optical absorption", "method": {"name": "r²SCAN by independent particles, moved to HSE06's gap, without excitons, local fields, phonons or spin–orbit coupling", "program": "dft", "known_error": "In our tests on 54 crystals with direct gaps over 1.2 eV, it missed the refractive index measured below the gap by 3% on average, while Abbe numbers were about a quarter too high, and absorption near the edge was often only half the measured."}, "notes": ["If this gap lies between the filled and the empty d levels of Pd, excitations within that shell can absorb light far below it.", "The onsets share the error of HSE06's gap. We have no test on such crystals, and in our tests on nine compounds of Pd, Pt or Ir without moments, none an oxide, fluoride or chloride, HSE06 missed the measured gap by 0.3 eV on average, either way.", "Coordinates of k are in the reciprocal axes of the conventional cell.", "The remaining notes are on the crystal's structure and ground state.", "A real form can lie above another if it is made at high pressure or temperature. DFT can also misrank two forms, as r²SCAN puts rutile above anatase, and hcp Co above bcc.", "In our tests on compounds of Rh, Ir, Pd, Pt or Au with oxygen or a halogen, the gap in r²SCAN was typically 30 to 50% narrower than HSE06's, which may itself be too wide."], "caution": "Some of these results are doubtful; see the notes after them.", "values": {"refractive_index_at_long_wavelengths": 1.69, "electronic_permittivity": 2.87, "refractive_index_at_589_nm": 1.72, "refractive_index_at_589_nm_by_polarisation": {"along a": 1.67, "along b": 1.74, "along c": 1.75}, "birefringence_at_long_wavelengths": 0.075, "birefringence_at_589_nm": 0.086, "abbe_number": 36, "onset_of_direct_absorption_at_1_per_μm_eV": 5.51, "onset_above_band_gap_eV": 2.55, "onset_of_direct_absorption_at_10_per_μm_eV": 5.66, "direct_absorption_at_589_nm_per_μm": 0, "efficiency_of_an_ideal_solar_cell_0.5_μm_thick_by_direct_absorption_percent": 0.2}, "structure": {"cell": {"a": 6.39, "b": 13.036, "c": 7.176}, "sites": [["Li", "8g", 0.25, 0.0212, 0.25], ["Pd", "4c", 0.25, 0.25, 0.25], ["P", "8h", 0, 0.1399, 0.5549], ["O", "4e", 0, 0.25, 0.6555], ["O", "8h", 0, 0.0585, 0.7019], ["O", "16j", 0.2003, 0.1352, 0.4352]], "relaxed_in": "r²SCAN", "starting_structure": "a measured one from the Crystallography Open Database"}, "ground_state": {"method": "r²SCAN", "program": "dft", "energy_above_hull_meV_per_atom": 7, "magnetic_order": "none"}, "notes_on_the_results": {"notes": ["Every transition is moved up by 1.66 eV, which makes the least direct gap 2.98 eV, as in HSE06. That is also its band gap, to within 0.02 eV.", "The transition across r²SCAN's least direct gap, at the zone-boundary point k = (0, 0.5, 0.5), is forbidden or nearly so: its Kane energy 2|p|²/m is under 0.01 eV. No transition at that point up to 3.0 eV higher has a mean Kane energy of 1 eV.", "Direct absorption that is under 1 per μm, but can still matter in a thick piece, begins at the least direct gap of 2.98 eV.", "Some polarisation reaches 1 per μm at 4.24 eV, but from 4.71 to 5.09 eV none does, and only at 5.65 eV do they all. By axis, it is first reached at 5.51 eV along a, 4.27 eV along b and 4.24 eV along c. In between, the strongest absorption falls back to 0.68 per μm, at 4.43 eV.", "Up to 10 eV, the mean ε₂, smoothed, has peaks of 5.2 at 6.0 eV, 3.0 at 6.8 eV and 1.3 at 8.6 eV.", "Sunlight (AM1.5G) offers 2.1 mA/cm² above the band gap of 2.96 eV, of which a film 500 nm thick on a mirror, with no reflection at its front, absorbs 0.1. With only the radiative loss of a perfect absorber with that gap, a film's efficiency would be 0.2%. That is as uncertain as the absorption near the edge.", "The shift exceeds the gap that it corrects, so the strength of the absorption near the edge is uncertain.", "A weaker band lies below the main absorption, and the onset at 1 per μm may be either's.", "The remaining notes are on the crystal's structure and ground state.", "The crystal's relaxation moved far from the starting structure.", "Its volume ends 9% larger and its cell's c ends 23% longer than in the measured structure from which it began, which is beyond the usual error.", "The crystal lies 7 meV per atom above another structure of this formula, one built by analogy with a form of Na₂PdP₂O₇, in space group Imma too but with its atoms arranged differently."]}, "run_times": {"this_property": ["HSE06 single point with band energies (24 atoms, 48 k-points, bands at 2 k-points): 35 s on 16 vCPUs (AMD EPYC).", "r²SCAN single point with independent-particle optics, 2 runs (24 atoms, 72 k-points): 22 s (1 k-point for the optics, 41 empty bands) and 6.6 min (77 empty bands) on 4 vCPUs (AMD EPYC).", "Together these used 37 vCPU-minutes."]}}